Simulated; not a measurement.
{"subject": "Diffusion of one Nb adatom on monolayer h-BN", "series": ["Adatoms on monolayer h-BN, in which the adatom changes", "Nb adatoms on free-standing monolayers, in which the monolayer changes"], "substrate": "The cell has B₂₅N₂₅ and one adatom, in 12.50 × 12.50 Å at 60°, and is 15.5 Å high. The sheet is free-standing, with no atom held, and its unstrained r²SCAN+rVV10 lattice constant is 2.499 Å. The clean slab was relaxed in each semilocal method, also from one random shake, which found nothing lower by over 0.02 eV.", "method": {"r²SCAN+rVV10": "Plane-wave PAW in our DFT code, with a cutoff of 510 eV (the middle of a smooth one), 2 × 2 k-points centred on Γ, Gaussian smearing of 0.01 eV extrapolated to zero, and a dipole correction. Spin is collinear, with a free moment. Each site and saddle is converged to 0.03 eV/Å on DFT's own forces, and each saddle's DFT curvature along its path is negative or nearly zero, unless a doubt says otherwise. Forces had an SCF tolerance of 1e-6 eV an atom, which is looser than the default. Each energy had the default, and the program's search for lower electronic states.", "rev-vdW-DF2": "Converged in the same way at its own lattice constant (+0.4%), with a cutoff of 510 eV. r²SCAN+rVV10's points didn't give its barriers, so it had a search of its own, from those paths.", "PBEsol": "Converged in the same way at its own lattice constant (+0.2%), with a cutoff of 510 eV. r²SCAN+rVV10's points didn't give its barriers, so it had a search of its own, from those paths.", "HSE06+D3(BJ)": "Single points on r²SCAN+rVV10's structures, at 510 eV, with the search for lower electronic states. D3 has its published weights, under which its coefficients can jump along a path, so the barriers are HSE06's without it. Only each route's highest saddle was repeated.", "search": "The learned potential PET-MAD-S v1.6.0 and then PET-OMat-S v1.0.0, corrected to this case's 78 r²SCAN+rVV10 points, proposed the structures. From 6 unlike places it found 1 site and traced 2 paths between sites. Exchange with the surface's atoms isn't covered. Every energy here is DFT's, but which sites a saddle joins, and the stability of each point in other directions, rest on that corrected potential.", "left_out": "The energies have no zero-point or thermal part, and no spin–orbit coupling. The cell is neutral, and the surface has no defects but those named."}, "known_errors": ["Against 87 measured barriers on flat faces, mostly of metals, r²SCAN+rVV10's median error is 26% (0.08 eV), more often too high than too low, which misses our mark of 20%. Between cases that share an adatom or a substrate and differ by over 0.1 eV, it has the right order in 169 of 186 pairs, with a mean error of 47% of the mean difference. The measurements have errors too, and those of different laboratories sometimes differ severalfold. Only 9 of them aren't on metals (Ge(001), Si(001), TiO2(110), graphene), and there the median error is 31% (0.09 eV), or 26% in PBEsol.", "Against 26 measured adsorption energies of metal atoms, nearly all on metals, r²SCAN+rVV10's median error is 26% (0.53 eV; always guessing the measured median gives 15%), and it binds too strongly in 21. That misses our mark of 10%.", "A harder search from other starts, begun on another potential, was made for 10 random cases of this sort. It changed 1 of 8 barriers by over 0.03 eV (+0.03 eV), and 1 more had a value in only one of the searches. Rearranged structures are only met by chance, and it met one over 0.1 eV below the usual search's lowest in none of those cases. In one its lowest site was 0.4 eV (15%) higher.", "In 5 random cases on sheets, a wider cell changed barriers by a mean of 0.01 eV (2% of their mean size) and at most 0.02 eV, and adsorption energies by a mean of 0.03 eV (1% of their mean size) and at most 0.08 eV. In 1 case the larger cell gave no barrier."], "meanings": "An adsorption energy is from the clean slab and the free atom, and is negative where the atom binds. A barrier for hopping is the highest saddle on the lowest route that was found from the adatom's lowest site to a copy of it, less that site's energy. A structure counts as rearranged, and not as a site, if an atom of the slab has left its place, or if the adatom lies over 2 Å below where it would touch the slab from above (by covalent radii).", "doubts": ["Some of these results are doubtful; see the notes after them."], "energies_eV": {"barrier for hopping, in the easiest direction": {"r²SCAN+rVV10": 0.36, "HSE06": 0.364}, "adsorption energy": {"r²SCAN+rVV10": -0.928, "rev-vdW-DF2": -1.052, "PBEsol": -1.117, "HSE06+D3(BJ)": -0.907}}, "not_found": ["rev-vdW-DF2 has no barrier for hopping in the easiest direction, as it didn't converge on a saddle at the top of the path.", "PBEsol has no barrier for hopping in the easiest direction, as it didn't converge on a saddle at the top of the path."], "agreement_between_methods": ["The barrier for hopping spans 0.004 eV among these 2 methods, or 1% of their mean size.", "The adsorption energy spans 0.210 eV among these 4 methods, or 21% of their mean size.", "They agree on the sign of each energy that more than one of them gives."], "second_code": "A repeat in VASP gives no value, as it seems to have ended in another electronic state, with a force of 0.87 eV/Å on a free atom.", "rates_per_second": {"about": "At 25, 100, 250 and 400 °C, for crossing one copy of that saddle from the site that its barrier counts from, by transition-state theory with no tunnelling or recrossing. The prefactors haven't been checked against measurements, and an error of 0.1 eV in a barrier changes a rate 49-fold at 25 °C and 5.6-fold at 400 °C.", "hopping, in the easiest direction": {"prefactor": "6.2e12, 7.8e12, 1.1e13, 1.4e13 (assumed to be kT/h, so these rates may be tenfold off or more)", "r²SCAN+rVV10": "5.1e6, 1.1e8, 3.7e9, 2.8e10", "HSE06": "4.4e6, 9.4e7, 3.4e9, 2.6e10", "fastest_over_slowest": "1.2, 1.1, 1.1, 1.1"}}, "routes_in_r²SCAN+rVV10": {"barrier for hopping, in the easiest direction": "Routes of this height span the whole plane. On the corrected potential one of them has 1 move, of 2.5 Å, and advances by (1.2, 2.2) Å."}, "sites_and_saddles_in_r²SCAN+rVV10": {"lowest site": {"place": "the site above N", "nearest_neighbours_A": "1 N at 2.34, 3 B at 2.78", "height_over_the_clean_slab's_outermost_atom_A": 2.43, "most_displaced_atom_of_the_slab": "N, by 0.10 Å", "adatom's_Bader_charge_e": 0.22, "adatom's_Hirshfeld_moment_muB": 4.31, "cell's_moment_muB": 5.0, "highest_filled_and_lowest_empty_level_at_the_sampled_k_points_from_the_vacuum_eV": {"r²SCAN+rVV10": [-3.53, -2.15], "HSE06+D3(BJ)": [-4.0, -1.73]}, "atoms_around_the_adatom_A": "Nb 0.00 0.00 0.00; N 0.01 0.00 -2.34; B -1.26 -0.73 -2.36; B 0.01 1.46 -2.36; B 1.27 -0.73 -2.36; N -2.50 0.00 -2.42; N -1.25 -2.17 -2.42; N -1.25 2.17 -2.42; N 1.26 -2.17 -2.42; N 1.26 2.17 -2.42; N 2.51 0.00 -2.42; B -2.50 1.44 -2.43; B 0.01 -2.89 -2.43; B 2.51 1.44 -2.43"}, "saddle of the hop": {"energy_over_the_lowest_site_eV": 0.36, "place": "0.5 Å from a hexagon's centre", "nearest_neighbours_A": "1 B at 2.52, 2 N at 2.62, 2 B at 2.94", "height_over_the_clean_slab's_outermost_atom_A": 2.37, "most_displaced_atom_of_the_slab": "N, by 0.08 Å", "adatom's_Bader_charge_e": 0.21, "adatom's_Hirshfeld_moment_muB": 4.32, "cell's_moment_muB": 5.0, "highest_filled_and_lowest_empty_level_at_the_sampled_k_points_from_the_vacuum_eV": {"r²SCAN+rVV10": [-3.54, -2.93], "HSE06+D3(BJ)": [-3.84, -2.32]}, "adatom's_rough_share_of_the_motion_along_the_path": 0.38, "atoms_around_the_adatom_A": "Nb 0.00 0.00 0.00; B 0.00 -0.96 -2.33; N 1.25 -0.21 -2.29; N -1.25 -0.21 -2.29; B -1.25 1.25 -2.35; B 1.25 1.25 -2.35; N 0.00 1.96 -2.43; N 0.00 -2.39 -2.44; B -2.51 -0.94 -2.32; B 2.51 -0.94 -2.32; N -2.50 1.96 -2.37; N 2.50 1.96 -2.37; B -1.25 -3.10 -2.41; B 1.25 -3.10 -2.41; B 0.00 3.41 -2.43; N -2.50 -2.38 -2.37; N 2.50 -2.38 -2.37"}}, "in_the_other_searches": {"rev-vdW-DF2": {"lowest site": {"place": "the site above N", "nearest_neighbours_A": "1 N at 2.30, 3 B at 2.74", "size_of_the_adatom's_moment_muB": 4.21}}, "PBEsol": {"lowest site": {"place": "the site above N", "nearest_neighbours_A": "1 N at 2.25, 3 B at 2.68", "size_of_the_adatom's_moment_muB": 4.13}}}, "clean_surface": {"band_edges_on_a_Γ_centred_3x3_mesh_from_the_vacuum_eV": {"r²SCAN+rVV10": [-6.04, -0.84], "HSE06+D3(BJ)": [-6.57, -0.9]}, "the_same_at_the_k_points_of_the_adatom's_runs,_which_can_miss_the_edges": {"r²SCAN+rVV10": [-6.23, -0.84], "HSE06+D3(BJ)": [-6.77, -0.9]}}, "free_atom": {"moment_muB": {"r²SCAN+rVV10": 5.0, "rev-vdW-DF2": 5.0, "PBEsol": 5.0, "HSE06+D3(BJ)": 5.0}, "has_fractional_occupations_in": ["rev-vdW-DF2", "PBEsol"]}, "notes_on_the_results": {"doubts": ["The search in r²SCAN+rVV10 ended with a site or path that DFT hadn't converged and that might change a barrier.", "In r²SCAN+rVV10 the routes are those of an earlier round of the search. The last round's corrected potential lost one of them, or put its site or top at a point that DFT hadn't converged, within 0.1 eV."]}, "run_times": ["r²SCAN+rVV10 scan of a sheet's lattice constant in our DFT code (2 atoms): 7 s on 8 vCPUs (AMD EPYC).", "r²SCAN+rVV10 relaxation of a clean slab in our DFT code (50 atoms): 38 s on 16 vCPUs (AMD EPYC).", "search for sites and paths on the learned potential PET-MAD-S v1.6.0 (51 atoms): 48 s on 8 vCPUs (Intel Xeon).", "r²SCAN+rVV10 single points that steer the search in our DFT code, 7 runs (51 atoms): 10 to 19 s each on one H100.", "search for sites and paths on the learned potential PET-OMat-S v1.0.0, corrected to the DFT points so far, 15 runs (51 atoms): 54 to 223 s each on 8 vCPUs (AMD EPYC, Intel Xeon).", "r²SCAN+rVV10 points that settle a minimum, and its search for lower states, in our DFT code (51 atoms): 32 s on one H100.", "r²SCAN+rVV10 points that settle a saddle, and its search for lower states, in our DFT code, 6 runs (51 atoms): 35 to 161 s each on one H100.", "r²SCAN+rVV10 single point of a clean slab, with the search for lower states, in our DFT code (50 atoms): 35 s on 16 vCPUs (AMD EPYC).", "r²SCAN+rVV10 states of a free atom in our DFT code (1 atoms): 89 s on 8 vCPUs (AMD EPYC).", "r²SCAN+rVV10 single point of a clean slab, for its band edges, in our DFT code (50 atoms): 6 s on one H200.", "rev-vdW-DF2 scan of a sheet's lattice constant in our DFT code (2 atoms): 8 s on 8 vCPUs (AMD EPYC).", "rev-vdW-DF2 relaxation of a clean slab in our DFT code, 2 runs (50 atoms): 7 to 60 s each on 16 vCPUs (AMD EPYC).", "rev-vdW-DF2 single point of a clean slab, with the search for lower states, in our DFT code (50 atoms): 23 s on 16 vCPUs (AMD EPYC).", "rev-vdW-DF2 states of a free atom in our DFT code (1 atoms): 48 s on 8 vCPUs (AMD EPYC).", "rev-vdW-DF2 points that settle a minimum, and its search for lower states, in our DFT code (51 atoms): 30 s on one H100.", "rev-vdW-DF2 points that settle a saddle, and its search for lower states, in our DFT code, 4 runs (51 atoms): 44 to 99 s each on one H100.", "rev-vdW-DF2 single points that steer the search in our DFT code, 2 runs (51 atoms): 14 to 16 s each on one H100.", "PBEsol scan of a sheet's lattice constant in our DFT code (2 atoms): 7 s on 8 vCPUs (AMD EPYC).", "PBEsol relaxation of a clean slab in our DFT code, 2 runs (50 atoms): 7 to 28 s each on 16 vCPUs (AMD EPYC).", "PBEsol single point of a clean slab, with the search for lower states, in our DFT code (50 atoms): 20 s on 16 vCPUs (AMD EPYC).", "PBEsol states of a free atom in our DFT code (1 atoms): 17 s on 8 vCPUs (AMD EPYC).", "PBEsol points that settle a minimum, and its search for lower states, in our DFT code (51 atoms): 27 s on one H100.", "PBEsol points that settle a saddle, and its search for lower states, in our DFT code, 3 runs (51 atoms): 50 to 79 s each on one H100.", "PBEsol single points that steer the search in our DFT code (51 atoms): 11 s on one H100.", "HSE06+D3(BJ) single point of a clean slab, with the search for lower states, in our DFT code (50 atoms): 27 s on one H200.", "HSE06+D3(BJ) states of a free atom in our DFT code (1 atoms): 251 s on 8 vCPUs (AMD EPYC).", "HSE06+D3(BJ) single point of a clean slab, for its band edges, in our DFT code (50 atoms): 14 s on one H200.", "HSE06+D3(BJ) single points, with the search for lower states, in our DFT code (51 atoms): 58 s on one H100."]}